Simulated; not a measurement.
{"formula": "Cu2ZnSiTe4", "space_group": "I-42m", "property": "point defect", "of": {"defect": "N on Te's site"}, "method": {"name": "r²SCAN+rVV10 supercell at one k-point, searched from several starting structures in PBEsol, corrected for its size, and set against HSE06's band edges, with the energies of the states that are stable or nearly so from a larger supercell of 128 atoms", "program": "VASP 6.6.1, with our DFT code for the band edges and the permittivity, and pydefect 0.10.1 for the correction", "known_error": "Twenty-four acceptors' levels were 0.26 eV from measured ones on average, and mostly too deep; formation energies were 0.5 eV off for Schottky and Frenkel pairs, nearly all in halides, and a like calculation of neutral oxygen vacancies was 0.8 eV off; those tests had no larger supercell, with which 21 acceptors' error fell from 0.22 to 0.16 eV."}, "notes": ["Charges from +1 to −1 were calculated, in a supercell of 48 atoms whose images lie 11.1 Å apart. There, at one mean-value k-point, away from Γ, VASP relaxed 15 defect structures with PBEsol, and then, with r²SCAN+rVV10, the best at each charge that the defect held. A relaxation stops, often at its first step in the second functional, once it is predicted to gain under 4 meV more in the first or 8 meV in the second, and that gain is counted. One that runs out of steps may have up to 50 meV left. The size correction (after Kumagai and Oba) uses a static permittivity of 12.6 to 12.7 by axis.", "N₂ is taken as no richer than at 1000 K and 1 bar, and all else is at 0 K.", "Only the nearest neighbours are listed, so longer bonds may be left out.", "The remaining notes are on the crystal's structure and ground state.", "r²SCAN+rVV10 puts Cu's and Ag's filled d levels too high, so such a compound's gap is typically 0.6 to 1.1 eV too narrow, and can close.", "With spin–orbit coupling a gap in r²SCAN+rVV10 is usually too narrow, so it needn't be nearer the real one than the gap without."], "caution": "Some of these results are doubtful; see the notes after them.", "structure": {"cell": {"a": 5.947, "c": 11.842}, "sites": [["Cu", "4d", 0, 0.5, 0.25], ["Zn", "2a", 0, 0, 0], ["Si", "2b", 0, 0, 0.5], ["Te", "8i", 0.2422, 0.2422, 0.3703]], "relaxed_in": "r²SCAN+rVV10", "starting_structure": "a calculated one from the Materials Project"}, "values": {"host_band_gap_eV": 1.03, "stable_charges": [0, -1], "transition_levels": [{"charges": "0/-1", "above_valence_band_eV": 0.04, "below_conduction_band_eV": 0.99, "kind": "shallow acceptor"}], "formation_energy_with_fermi_level_at_valence_band_top_eV": {"0": 3.56, "-1": 3.6}, "formation_energy_with_fermi_level_in_mid_gap_eV": 3.08, "growth_for_these_energies": {"favours_the_defect": "most", "chemical_potentials_from_elements_at_0_K_eV": {"N": -2.33, "Te": -0.15}, "in_equilibrium_with": ["the phases into which the crystal would decompose, in its place", "solid Cu₄Si from our own calculations", "solid ZnTe from the Materials Project", "solid Cu₃SiTe₄ from Alexandria", "solid Si₃N₄ from the Materials Project"]}}, "ground_state": {"method": "r²SCAN+rVV10", "program": "our DFT code", "energy_above_hull_meV_per_atom": 11, "magnetic_order": "none"}, "notes_on_the_results": {"notes": ["Aligned by the mean electrostatic potential, HSE06's valence-band top lies 0.42 eV below r²SCAN+rVV10's, and its conduction-band bottom 0.11 eV above r²SCAN+rVV10's, whose gap is 0.50 eV with the supercell's settings. These values leave out spin–orbit coupling, which narrows the ground state's gap by 0.17 eV. Unless it is said below, a deep level stays put while those edges move, so its depth changes by that edge's shift.", "With r²SCAN+rVV10, VASP also relaxed the states that are stable or nearly so in a larger supercell, of 128 atoms whose images lie 16.8 Å apart, and corrected them likewise. That changed their energies by −0.04 eV at −1. The results include those changes, while the structures and any other state's energy are the first cell's. Counting from the valence-band top, the first cell alone gave (0/−1) shallow, about 0.039 eV from the valence-band top by a hydrogen-like model.", "The level (0/−1) is shallow: no deeper state of its hole was found by a search that began in PBEsol, and a hydrogen-like model with a calculated band mass of 0.46 free-electron masses binds it by roughly 0.039 eV.", "At a charge of −1, it has 1 Si at 1.72 Å, 2 Cu at 1.98 Å and 1 Zn at 2.01 Å, where Te had 2 Cu at 2.54 Å, 1 Si at 2.55 Å and 1 Zn at 2.66 Å, and lies 0.4 Å off the site, and 2 Cu atoms have moved 0.8 Å towards the defect's site.", "These energies put the crystal 11 meV per atom above its competing phases of other formulas, which is within the functional's error, so it is taken as level with them, which narrows the chemical potentials' range or fixes them.", "These numbers aren't settled, and are only for information. With the Fermi level at the valence-band top, the formation energy came out at 6.67 eV at a charge of +1."]}, "run_times": {"this_property": ["Our DFT code, r²SCAN single point, 2 runs (8 atoms): 11 s (200 k-points) and 14 s (75 k-points) on 4 vCPUs (Intel Xeon).", "Our DFT code, r²SCAN single point with band energies, 3 runs (8 atoms): from 9 s (5×5×5 k-mesh, bands at 4 k-points) to 24 s (147 k-points, bands at 70 k-points) on 4 vCPUs (Intel Xeon 6975P-C), summing to 44 s.", "Our DFT code, HSE06 single point with band energies (8 atoms, 75 k-points, bands at 3 k-points): 61 s on 16 vCPUs (AMD EPYC).", "Our DFT code, r²SCAN DFPT Γ-point phonons, permittivity and Born charges with their ground state (8 atoms, 200 k-points, further k-points of its own for the field's response): 5.5 min on 4 vCPUs (Intel Xeon Platinum 8488C).", "pydefect, finite-size charge corrections, 15 runs: 2 to 3 s each on 4 vCPUs, summing to 32 s.", "Its runs, timed or not, include those on the perfect crystal, and any on an element, but not those behind its hull of competing phases."]}}